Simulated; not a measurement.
{"defect": "a vacancy of Ge", "place": "9.1 Å into the Si₀.₅Ge₀.₅ from interface 2, strained Si₀.₅Ge₀.₅(001) under SiO₂", "stack": "SiO₂ on strained Si₀.₅Ge₀.₅(001)", "series": ["the Ge vacancy in a stack of SiO₂ on strained Si₀.₅Ge₀.₅(001), by its depth at interface 1, strained Si₀.₅Ge₀.₅(001) under SiO₂"], "model": "The clean cell has 208 atoms and is 10.9 × 10.9 Å in the plane. It repeats 18 Å of Si₀.₅Ge₀.₅ and 12 Å of amorphous SiO₂, with no vacuum. In the plane the Si₀.₅Ge₀.₅ has r²SCAN's lattice constant of Si (a = 5.444 Å). The alloy is ordered, but its atoms that bond to the film's anions are all Si, and so are those that bear H. Its band edges are those of a 16-atom cell, which in r²SCAN lay within 0.06 eV (about 10% of the gap) of the mean of six random 64-atom ones. The film is one small, fully bonded network of about 2.2 g/cm³, which stands in for the glass. The channel's atoms with one, two and three bonds to O number 2, 5 and 2 at interface 1, and 2, 5 and 0 at interface 2. The cell has the bonds of a model of SiO₂ on Si(001). That is one of 48 networks that were annealed by switching bonds under a model of springs, with six H atoms on chosen sorts of site. The learned potential PET-MAD relaxed the lowest, and r²SCAN chose among eight for a low energy, a clean gap, a small field in the channel and a usual density. The cell was aged until 47 anneals and pushes with PET-MAD proposed nothing that r²SCAN put 0.01 eV lower. r²SCAN then relaxed its atoms and its period. A real interface has many local structures, and this is only one. The disorder of so small a cell leaves a built-in field of about 0.5 V/nm in the film, in HSE06, which shifts its levels with depth.", "method": "Plane-wave PAW DFT in our DFT code, with waves that fade out about a cutoff of 510 eV and end at 561, the one k-point (¼, ¼, ¼) and 0.01 eV of Gaussian smearing. The meta-GGA r²SCAN and the screened hybrid HSE06 each relaxed all the atoms, at a fixed lattice. The learned potential PET-MAD, which knows no charge, relaxed 66 starts near this site and proposed 20 forms. Rough neutral single points, and then the relaxed states' orbitals, suggested which charges could be stable with the Fermi level between about -0.2 and 1.1 eV on HSE06's scale below. No charge past ±4 was tried, nor past ±2 in a cell that differs from the clean one only by an O atom or an added H. r²SCAN relaxed the likeliest forms, and some that were built by rule, with the charge +4, +3, +2, +1, 0, −1, −2, −3 or −4. In each charge that it held, it also relaxed any new form among the lowest two that another learned potential found from those forms and 32 or more distortions. That search had two rounds, whose starts and forms are counted together, repeats included. The second had more and other distortions, and handed up to twice as many forms to r²SCAN. HSE06 relaxed the lowest of them and further starts, with the charge +2, +1, 0, −1, −2, −3 or −4. Each charge's lowest state was then solved again, in every functional, with a free spin and a search for lower electronic states. A charge counts only if it stays at the defect. Its periodic images are removed by this study's own solution of Komsa and Pasquarello's model, with a Gaussian charge and a fitted dipole between layers of calculated permittivity, lined up at the far atoms. As a check, HSE06 relaxed each state again in a cell of twice the area, without that search. A layer's band edges are calculated apart, in the same functional on a k-mesh, and lined up by the potential at its inner atoms. They are the bulk material's, and lack a thin layer's confinement, though a monolayer's are those of the lone sheet. A crystal's have r²SCAN's shift from spin–orbit coupling, which nothing else has, and a glass's lie in the tails of its bands. No energy has vibrations or temperature.", "known_errors": "Against 10 measured levels of dangling bonds at Si and SiC under SiO₂, HSE06 was 0.58 eV off on average (28% of the gap). That failed our check, as it did no better between like cases than predicting no change. On Si its +1/0 levels were on average 0.31 eV too low (28%), and its 0/−1 levels 0.13 eV too high (12%). On SiC those of a C adatom over a second-layer C, which may not be the measured centre, were 2.01 eV too high (62%). Against 46 measured levels of main-group defects in bulk crystals, placed in the middle of such stacks' channels, HSE06 gave a value for 43, and was 0.13 eV off on average (7% of the gap). That missed our marks, but beat predicting no change between like cases. Against 24 measured levels of transition metals placed likewise, HSE06 was 0.18 eV off on average (13% of the gap). That passed our check. Against 9 measured levels in insulators, which are less surely assigned, HSE06 gave a value for 7, and was 0.54 eV off on average (8% of the insulator's calculated gap), mostly too low. That missed our marks, but beat predicting no change between like cases. Against 36 measured valence offsets at insulators, HSE06 was 0.73 eV off on average (36% of their size), mostly too low. That missed our marks, but beat predicting no change between like cases. HSE06's isotropic hyperfine couplings were a median of 22% from 9 measured ones. That missed our marks, but beat predicting no change between like cases. This stack's HSE06 barrier for electrons from Si₀.₅Ge₀.₅ into amorphous SiO₂, as a mean over its interfaces, is 0.70 eV (23%) under one laboratory's measurement. A 4×4 k-mesh moved r²SCAN's formation energies of seven defects by up to 0.03 eV (about 1%) in a stack on Si that is 12 Å wide, and a Si vacancy's by 0.18 eV (about 5%) in one of 11 Å. The search for forms had one round unless the method says two, and it can miss a lower one, above all in a glass. After one round, a harder search put some charge over 0.1 eV lower in r²SCAN in 18 of 70 random defects, by 0.55 eV on average (19% of those formation energies) and up to 1.3. After two, a third round did so in 8 of 50 others, by 0.47 eV on average (23% of those formation energies) and up to 1.0. A state with fewer than two unpaired electrons had our DFT code's light search for lower electronic states, and its standard one lowered none of 180 such states. In 139 defects, VASP's r²SCAN levels on the same structures differed by 0.02 eV on average (0.8% of the first layer's HSE06 gap).", "notes": ["In r²SCAN charge −2 lies 0.16 eV lower, by its relaxation alone, once the defect has moved to a site nearby, which isn't counted here.", "A cell of twice the area moves HSE06's energy of charge −1 by +0.18 eV and −2 by +0.25 eV, so the values aren't converged to better than that.", "At a level outside the gap of Si₀.₅Ge₀.₅, one of the two charges would in time give its carrier to those bands. It stays at the defect here, since this thin cell's gap is wider or its own atoms hold it."], "conventions": "Edges, levels and orbitals count from each functional's own valence edge of Si₀.₅Ge₀.₅, where that layer comes nearest to the defect. A formation energy has the Fermi level there, and exchanges atoms with Ge. A solid element has its r²SCAN structure, a dense k-mesh, and no spin unless it's Cr, Mn, Fe, Co or Ni. Atoms keep their numbers in the clean stack. The near atoms' places count from the defect's centre, with z across the layers. Each is at its periodic image nearest that, so a bond may cross the cell's edge. An IAO charge is an atom's charge in our DFT code's intrinsic atomic orbitals. A distortion includes any shift of whole layers against each other, which so small a cell can exaggerate.", "the_site_in_the_clean_stack_in_HSE06": {"atoms": [{"atom": "Ge52", "bonds_angstrom": ["Si 2.390", "Si 2.392", "Ge 2.425", "Ge 2.428"], "bond_angles_degrees": [107.7, 108.8, 109.0, 109.4, 110.2, 111.7], "iao_charge": -0.04}], "distances_between_its_neighbours_angstrom": [3.89, 3.92, 3.92, 3.93, 3.96, 3.98]}, "band_edges_eV": {"HSE06": {"Si₀.₅Ge₀.₅": {"valence": 0.0, "conduction": 0.74}, "amorphous SiO₂": {"valence": -4.7, "conduction": 2.77}}, "HISS": {"Si₀.₅Ge₀.₅": {"valence": 0.0, "conduction": 0.98}, "amorphous SiO₂": {"valence": -5.24, "conduction": 3.3}}, "TASK": {"Si₀.₅Ge₀.₅": {"valence": 0.0, "conduction": 0.72}, "amorphous SiO₂": {"valence": -4.46, "conduction": 4.03}}, "r²SCAN": {"Si₀.₅Ge₀.₅": {"valence": 0.0, "conduction": 0.42}, "amorphous SiO₂": {"valence": -4.07, "conduction": 2.29}}, "G₀W₀ from HSE06, in the bulk crystal, on HSE06's scale, with no like correction to the defect's levels": {"known_error": "G₀W₀'s edges aren't shown to be better than the hybrids'. It has no vertex terms or vibrations, its gap of Si is 1.41 eV, or 26% over the 1.12 measured at room temperature, and a start from r²SCAN made seven crystals' gaps 6 to 15% narrower.", "Si₀.₅Ge₀.₅": {"valence": -0.55, "conduction": 0.43}}}, "lowest held charges as the Fermi level rises through the gap of Si₀.₅Ge₀.₅": {"HSE06": ["0", "−1", "−2"], "HISS": ["0", "−1", "−2"], "TASK": ["0", "−1", "−2"], "r²SCAN": ["−1", "−2"]}, "charge_transition_levels": [{"charges": "+1/0", "eV": {"HSE06": -0.35, "HISS": -0.08, "TASK": -0.53, "r²SCAN": -0.44}, "against Si₀.₅Ge₀.₅": {"under the valence edge": ["HSE06", "HISS", "TASK", "r²SCAN"]}, "in_HSE06": {"both_charges_can_be_the_lowest": true, "from the edges of Si₀.₅Ge₀.₅, eV": {"over_valence": -0.35, "under_conduction": 1.09}, "from the edges of amorphous SiO₂, eV": {"over_valence": 4.35, "under_conduction": 3.12}, "at the fixed atoms of charge +1": {"vertical_level_eV": -0.12, "relaxation_energy_eV": 0.23}, "eV in a cell of twice the area": -0.42}}, {"charges": "0/−1", "eV": {"HSE06": 0.15, "HISS": 0.34, "TASK": 0.05, "r²SCAN": -0.06}, "against Si₀.₅Ge₀.₅": {"in the gap": ["HSE06", "HISS", "TASK"], "under the valence edge": ["r²SCAN"]}, "in_HSE06": {"both_charges_can_be_the_lowest": true, "mass_weighted_distortion_angstrom_root_u": 2.5, "from the edges of Si₀.₅Ge₀.₅, eV": {"over_valence": 0.15, "under_conduction": 0.59}, "from the edges of amorphous SiO₂, eV": {"over_valence": 4.85, "under_conduction": 2.62}, "at the fixed atoms of charge 0": {"vertical_level_eV": 0.3, "relaxation_energy_eV": 0.16}, "at the fixed atoms of charge −1": {"vertical_level_eV": -0.01, "relaxation_energy_eV": 0.16}, "eV in a cell of twice the area": 0.32}}, {"charges": "−1/−2", "eV": {"HSE06": 0.5, "HISS": 0.81, "TASK": 0.33, "r²SCAN": 0.34}, "against Si₀.₅Ge₀.₅": {"in the gap": ["HSE06", "HISS", "TASK", "r²SCAN"]}, "in_HSE06": {"both_charges_can_be_the_lowest": true, "mass_weighted_distortion_angstrom_root_u": 9.4, "note": "The two charges differ in their bonds, so the distortion and any relaxation energy include that rebonding, which may have a barrier.", "from the edges of Si₀.₅Ge₀.₅, eV": {"over_valence": 0.5, "under_conduction": 0.24}, "from the edges of amorphous SiO₂, eV": {"over_valence": 5.2, "under_conduction": 2.27}, "at the fixed atoms of charge −1": {"vertical_level_eV": 0.7, "relaxation_energy_eV": 0.19}, "at the fixed atoms of charge −2": {"vertical_level_eV": 0.14, "relaxation_energy_eV": 0.36}, "eV in a cell of twice the area": 0.57}}, {"charges": "−2/−3", "eV": {"HSE06": 1.0, "HISS": 1.24, "TASK": 1.13, "r²SCAN": 0.77}, "against Si₀.₅Ge₀.₅": {"over the conduction edge": ["HSE06", "HISS", "TASK", "r²SCAN"]}, "in_HSE06": {"both_charges_can_be_the_lowest": true, "mass_weighted_distortion_angstrom_root_u": 8.7, "note": "The two charges differ in their bonds, so the distortion and any relaxation energy include that rebonding, which may have a barrier.", "from the edges of Si₀.₅Ge₀.₅, eV": {"over_valence": 1.0, "under_conduction": -0.27}, "from the edges of amorphous SiO₂, eV": {"over_valence": 5.71, "under_conduction": 1.77}, "at the fixed atoms of charge −2": {"vertical_level_eV": 1.31, "relaxation_energy_eV": 0.3}, "at the fixed atoms of charge −3": {"vertical_level_eV": 0.88, "relaxation_energy_eV": 0.12}, "eV in a cell of twice the area": 0.86}}, {"charges": "−3/−4", "eV": {"HSE06": 1.29, "HISS": 1.64, "TASK": 1.32, "r²SCAN": 1.05}, "against Si₀.₅Ge₀.₅": {"over the conduction edge": ["HSE06", "HISS", "TASK", "r²SCAN"]}, "in_HSE06": {"both_charges_can_be_the_lowest": true, "from the edges of Si₀.₅Ge₀.₅, eV": {"over_valence": 1.29, "under_conduction": -0.56}, "from the edges of amorphous SiO₂, eV": {"over_valence": 5.99, "under_conduction": 1.48}, "at the fixed atoms of charge −3": {"vertical_level_eV": 1.46, "relaxation_energy_eV": 0.17}, "at the fixed atoms of charge −4": {"vertical_level_eV": 1.17, "relaxation_energy_eV": 0.12}, "eV in a cell of twice the area": 1.23}}], "U = E(q+1) + E(q−1) − 2E(q), in eV, by q": {"+1": {"r²SCAN": 0.21}, "0": {"HSE06": 0.5, "HISS": 0.42, "TASK": 0.57, "r²SCAN": 0.38}, "−1": {"HSE06": 0.35, "HISS": 0.46, "TASK": 0.28, "r²SCAN": 0.4}, "−2": {"HSE06": 0.5, "HISS": 0.43, "TASK": 0.8, "r²SCAN": 0.42}, "−3": {"HSE06": 0.29, "HISS": 0.4, "TASK": 0.19, "r²SCAN": 0.28}}, "charge_states": [{"charge": "+1", "formation_energy_eV": {"HSE06": 3.8, "HISS": 4.18, "r²SCAN": 3.72}, "in_HSE06": {"net_spin_moment_mu_B": 1, "atoms": [{"atom": "Si44", "bonds_angstrom": {"Si34": 2.335, "Si49": 2.336, "Ge35": 2.385}, "bond_angles_degrees": [105.4, 110.6, 110.8], "iao_charge": -0.03, "iao_charge_in_the_clean_stack": 0.05}, {"atom": "Si60", "bonds_angstrom": {"Si68": 2.335, "Si51": 2.354, "Ge67": 2.396}, "bond_angles_degrees": [108.1, 110.1, 112.7], "iao_charge": 0.07, "iao_charge_in_the_clean_stack": 0.05}, {"atom": "Ge63", "bonds_angstrom": {"Si53": 2.423, "Si66": 2.437, "Ge71": 2.449}, "bond_angles_degrees": [103.5, 105.8, 106.9], "iao_charge": -0.03, "iao_charge_in_the_clean_stack": -0.05}, {"atom": "Ge47", "bonds_angstrom": {"Si55": 2.404, "Si36": 2.462, "Ge39": 2.492}, "bond_angles_degrees": [99.7, 104.8, 107.5], "iao_charge": -0.05, "iao_charge_in_the_clean_stack": -0.04}], "distances_across_the_defect_angstrom": {"Ge63–Ge47": 3.39, "Si60–Ge47": 3.55, "Si44–Ge47": 3.65, "Si44–Ge63": 3.69, "Si60–Ge63": 3.71, "Si44–Si60": 3.98}, "largest_move_of_a_host_atom_angstrom": {"within 5 Å": 0.36, "beyond": 0.11}, "hirshfeld_spins": {"Si44": 0.44, "Ge47": 0.11}, "hyperfine_couplings_MHz": [{"atom": "Si44", "isotope": "Si-29", "isotropic": -343.4, "principal_values": [-451.4, -290.2, -288.7]}, {"atom": "Ge47", "isotope": "Ge-73", "isotropic": -72.1, "principal_values": [-81.4, -68.2, -66.8]}, {"atom": "Si55", "isotope": "Si-29", "isotropic": -49.5, "principal_values": [-58.8, -45.3, -44.3]}, {"atom": "Ge41", "isotope": "Ge-73", "isotropic": -26.0, "principal_values": [-29.6, -24.5, -23.9]}], "localised_orbitals": [{"eV": -0.75, "spin": "up", "filling": 1.0, "share_on_the_near_atoms": 0.42, "largest_shares": {"Si44": 0.16, "Ge47": 0.07, "Si55": 0.03, "Ge41": 0.03}}, {"eV": -0.12, "spin": "up", "filling": 0.0, "share_on_the_near_atoms": 0.62, "largest_shares": {"Ge47": 0.17, "Si60": 0.11, "Ge63": 0.09, "Si36": 0.04}}, {"eV": -0.03, "spin": "down", "filling": 0.0, "share_on_the_near_atoms": 0.63, "largest_shares": {"Ge47": 0.24, "Ge63": 0.07, "Si60": 0.07, "Si36": 0.06}}, {"eV": 0.16, "spin": "down", "filling": 0.0, "share_on_the_near_atoms": 0.61, "largest_shares": {"Si60": 0.23, "Ge63": 0.11, "Si53": 0.04, "Si44": 0.04}}], "included_correction_for_periodic_images_eV": 0.01, "near_atoms_angstrom": {"Ge47": [1.22, 1.23, -1.15], "Ge63": [1.32, -1.2, 1.21], "Si44": [-1.28, -1.42, -1.39], "Si60": [-1.28, 1.45, 1.36], "Ge67": [-2.6, -0.02, 2.72], "Si66": [0.02, -2.63, 2.69], "Si36": [-0.07, 2.59, -2.74], "Si51": [-2.67, 2.7, -0.07], "Si49": [-2.65, -2.73, -0.02], "Ge39": [2.67, -0.02, -2.74], "Ge35": [-2.6, -0.03, -2.81], "Si55": [2.72, 2.71, 0.02], "Si53": [2.75, -2.68, -0.06], "Ge71": [2.77, 0.04, 2.75], "Si68": [-0.01, 2.8, 2.79], "Si34": [-0.02, -2.76, -2.83], "Si58": [-1.31, -4.04, 1.36]}}, "change of HSE06's formation energy in a cell of twice the area, eV": 0.08, "higher_forms_without_the_electronic_search": {"r²SCAN": [{"eV_higher": 0.07, "net_spin_moment_mu_B": 1}, {"eV_higher": 0.2, "net_spin_moment_mu_B": 1, "new_bonds_angstrom": {"Si53–Si66": 2.36, "Si58–Ge63": 2.4, "Ge63–Si76": 2.38, "Ge63–Ge77": 2.49, "Si66–Ge71": 2.39}, "broken_bonds_angstrom": {"Si53–Ge63": 3.8, "Si58–Si66": 3.95, "Ge63–Ge71": 3.77, "Si66–Si76": 4.0, "Si66–Ge77": 4.13}}]}}, {"charge": "0", "formation_energy_eV": {"HSE06": 3.45, "HISS": 4.1, "r²SCAN": 3.28}, "in_HSE06": {"net_spin_moment_mu_B": 0, "atoms": [{"atom": "Si44", "bonds_angstrom": {"Si34": 2.358, "Ge35": 2.393, "Si49": 2.516}, "bond_angles_degrees": [100.1, 101.5, 105.0], "iao_charge": 0.04, "iao_charge_in_the_clean_stack": 0.05}, {"atom": "Si60", "bonds_angstrom": {"Si68": 2.342, "Ge67": 2.383, "Si51": 2.441}, "bond_angles_degrees": [104.6, 105.6, 107.5], "iao_charge": -0.01, "iao_charge_in_the_clean_stack": 0.05}, {"atom": "Ge63", "bonds_angstrom": {"Si66": 2.396, "Ge71": 2.438, "Si53": 2.509}, "bond_angles_degrees": [100.6, 102.6, 105.3], "iao_charge": -0.1, "iao_charge_in_the_clean_stack": -0.05}, {"atom": "Ge47", "bonds_angstrom": {"Si36": 2.421, "Ge39": 2.455, "Si55": 2.583}, "bond_angles_degrees": [97.0, 100.5, 104.9], "iao_charge": -0.05, "iao_charge_in_the_clean_stack": -0.04}], "distances_across_the_defect_angstrom": {"Si44–Ge47": 2.85, "Si60–Ge63": 3.27, "Ge63–Ge47": 3.52, "Si44–Ge63": 3.54, "Si60–Ge47": 3.57, "Si44–Si60": 3.69}, "largest_move_of_a_host_atom_angstrom": {"within 5 Å": 0.56, "beyond": 0.13}, "localised_orbitals": [{"eV": 0.29, "spin": "both", "filling": 0.0, "share_on_the_near_atoms": 0.6, "largest_shares": {"Si44": 0.17, "Ge47": 0.15, "Si55": 0.08, "Si49": 0.06}}, {"eV": 0.59, "spin": "both", "filling": 0.0, "share_on_the_near_atoms": 0.63, "largest_shares": {"Si60": 0.2, "Ge63": 0.17, "Si53": 0.07, "Si51": 0.05}}], "included_correction_for_periodic_images_eV": 0.0, "near_atoms_angstrom": {"Ge47": [0.98, 1.0, -1.43], "Si44": [-0.98, -1.06, -1.46], "Ge63": [1.14, -1.12, 1.38], "Si60": [-1.15, 1.22, 1.43], "Si49": [-2.46, -2.54, -0.06], "Si55": [2.54, 2.52, -0.05], "Si51": [-2.57, 2.6, 0.0], "Si53": [2.65, -2.58, 0.01], "Ge67": [-2.64, -0.03, 2.8], "Ge35": [-2.59, 0.03, -2.86], "Si66": [0.02, -2.69, 2.8], "Si36": [-0.1, 2.64, -2.85], "Si34": [0.03, -2.68, -2.85], "Ge39": [2.72, -0.01, -2.84], "Si68": [-0.04, 2.76, 2.81], "Ge71": [2.77, 0.0, 2.81], "Si58": [-1.29, -4.01, 1.36]}}, "change of HSE06's formation energy in a cell of twice the area, eV": 0.01, "higher_forms_without_the_electronic_search": {"HSE06": [{"eV_higher": 0.09, "net_spin_moment_mu_B": 2}], "r²SCAN": [{"eV_higher": 0.04, "net_spin_moment_mu_B": 2}, {"eV_higher": 0.11, "net_spin_moment_mu_B": 0}]}}, {"charge": "−1", "formation_energy_eV": {"HSE06": 3.6, "HISS": 4.45, "r²SCAN": 3.22}, "in_HSE06": {"net_spin_moment_mu_B": 1, "atoms": [{"atom": "Si44", "bonds_angstrom": {"Si34": 2.353, "Ge35": 2.398, "Si49": 2.431}, "bond_angles_degrees": [102.0, 102.3, 103.0], "iao_charge": -0.06, "iao_charge_in_the_clean_stack": 0.05}, {"atom": "Si60", "bonds_angstrom": {"Si68": 2.352, "Ge67": 2.392, "Si51": 2.46}, "bond_angles_degrees": [103.0, 103.9, 106.8], "iao_charge": 0.02, "iao_charge_in_the_clean_stack": 0.05}, {"atom": "Ge63", "bonds_angstrom": {"Si66": 2.406, "Ge71": 2.453, "Si53": 2.532}, "bond_angles_degrees": [98.7, 101.3, 104.5], "iao_charge": -0.06, "iao_charge_in_the_clean_stack": -0.05}, {"atom": "Ge47", "bonds_angstrom": {"Si36": 2.429, "Ge39": 2.471, "Si55": 2.515}, "bond_angles_degrees": [96.4, 100.1, 100.3], "iao_charge": -0.17, "iao_charge_in_the_clean_stack": -0.04}], "distances_across_the_defect_angstrom": {"Si44–Ge47": 3.03, "Si60–Ge63": 3.13, "Ge63–Ge47": 3.4, "Si60–Ge47": 3.43, "Si44–Ge63": 3.45, "Si44–Si60": 3.62}, "largest_move_of_a_host_atom_angstrom": {"within 5 Å": 0.52, "beyond": 0.1}, "hirshfeld_spins": {"Si44": 0.25, "Ge47": 0.15, "Si55": 0.08, "Si49": 0.06}, "hyperfine_couplings_MHz": [{"atom": "Si44", "isotope": "Si-29", "isotropic": -469.4, "principal_values": [-520.2, -446.2, -441.9]}, {"atom": "Ge47", "isotope": "Ge-73", "isotropic": -207.7, "principal_values": [-217.5, -204.4, -201.1]}, {"atom": "Si55", "isotope": "Si-29", "isotropic": -125.0, "principal_values": [-140.7, -118.7, -115.5]}, {"atom": "Si49", "isotope": "Si-29", "isotropic": -93.3, "principal_values": [-103.1, -90.4, -86.3]}], "localised_orbitals": [{"eV": -0.28, "spin": "up", "filling": 1.0, "share_on_the_near_atoms": 0.44, "largest_shares": {"Ge63": 0.08, "Ge47": 0.06, "Si44": 0.05, "Si60": 0.04}}, {"eV": -0.18, "spin": "down", "filling": 1.0, "share_on_the_near_atoms": 0.53, "largest_shares": {"Ge47": 0.1, "Ge63": 0.07, "Si44": 0.06, "Si60": 0.06}}, {"eV": 0.02, "spin": "up", "filling": 1.0, "share_on_the_near_atoms": 0.6, "largest_shares": {"Si44": 0.17, "Ge47": 0.16, "Si55": 0.07, "Si49": 0.06}}, {"eV": 0.7, "spin": "down", "filling": 0.0, "share_on_the_near_atoms": 0.61, "largest_shares": {"Si44": 0.19, "Ge47": 0.12, "Si55": 0.07, "Si49": 0.06}}, {"eV": 0.87, "spin": "up", "filling": 0.0, "share_on_the_near_atoms": 0.62, "largest_shares": {"Si60": 0.19, "Ge63": 0.16, "Si53": 0.07, "Si51": 0.05}}, {"eV": 0.89, "spin": "down", "filling": 0.0, "share_on_the_near_atoms": 0.62, "largest_shares": {"Si60": 0.18, "Ge63": 0.15, "Si53": 0.07, "Si51": 0.05}}], "included_correction_for_periodic_images_eV": 0.03, "near_atoms_angstrom": {"Ge47": [1.02, 1.05, -1.3], "Ge63": [1.08, -1.08, 1.35], "Si44": [-1.05, -1.16, -1.37], "Si60": [-1.09, 1.17, 1.4], "Si51": [-2.54, 2.58, -0.01], "Si49": [-2.52, -2.61, -0.07], "Si55": [2.6, 2.58, -0.08], "Si53": [2.63, -2.56, 0.0], "Ge35": [-2.57, -0.01, -2.82], "Ge67": [-2.63, -0.04, 2.78], "Si36": [-0.03, 2.64, -2.82], "Si66": [0.01, -2.69, 2.78], "Ge39": [2.7, 0.05, -2.8], "Si34": [-0.02, -2.69, -2.82], "Ge71": [2.75, 0.0, 2.78], "Si68": [-0.03, 2.75, 2.79], "Si58": [-1.31, -4.03, 1.36]}}, "change of HSE06's formation energy in a cell of twice the area, eV": 0.18, "higher_forms_without_the_electronic_search": {"HSE06": [{"eV_higher": 0.1, "net_spin_moment_mu_B": 1}]}}, {"charge": "−2", "formation_energy_eV": {"HSE06": 4.1, "HISS": 5.25, "r²SCAN": 3.56}, "in_HSE06": {"net_spin_moment_mu_B": 0, "atoms": [{"atom": "Si44", "bonds_angstrom": {"Si49": 2.366, "Ge35": 2.397, "Si34": 2.417, "Si60": 2.614}, "bond_angles_degrees": [98.1, 100.8, 104.9, 105.9, 108.9, 136.3], "iao_charge": -0.08, "iao_charge_in_the_clean_stack": 0.05}, {"atom": "Si60", "bonds_angstrom": {"Si51": 2.592, "Si44": 2.614, "Ge47": 2.62, "Ge67": 2.655, "Ge63": 2.718}, "iao_charge": 0.14, "iao_charge_in_the_clean_stack": 0.05}, {"atom": "Ge63", "bonds_angstrom": {"Si66": 2.392, "Ge71": 2.435, "Si53": 2.493, "Si60": 2.718}, "bond_angles_degrees": [99.3, 101.3, 106.2, 107.9, 108.8, 131.1], "iao_charge": -0.12, "iao_charge_in_the_clean_stack": -0.05}, {"atom": "Ge47", "bonds_angstrom": {"Si36": 2.41, "Si55": 2.41, "Ge39": 2.502, "Si60": 2.62}, "bond_angles_degrees": [99.7, 99.7, 106.2, 106.5, 108.9, 134.2], "iao_charge": -0.15, "iao_charge_in_the_clean_stack": -0.04}, {"atom": "Si68", "bonds_angstrom": {"Ge79": 2.374, "Ge61": 2.382, "Si74": 2.427}, "bond_angles_degrees": [98.2, 102.2, 102.8], "iao_charge": -0.09, "iao_charge_in_the_clean_stack": 0.05}], "distances_across_the_defect_angstrom": {"Si44–Si60": 2.61, "Si60–Ge47": 2.62, "Si60–Ge63": 2.72, "Si44–Ge47": 3.45, "Si44–Ge63": 3.55, "Ge63–Ge47": 3.58}, "new_bonds_angstrom": {"Si44–Si60": 2.61, "Ge47–Si60": 2.62, "Si60–Ge63": 2.72}, "broken_bonds_angstrom": {"Si60–Si68": 2.71}, "largest_move_of_a_host_atom_angstrom": {"within 5 Å": 1.23, "beyond": 0.23}, "localised_orbitals": [{"eV": 0.19, "spin": "both", "filling": 1.0, "share_on_the_near_atoms": 0.48, "largest_shares": {"Ge63": 0.09, "Si68": 0.07, "Si44": 0.06, "Si51": 0.06}}, {"eV": 1.31, "spin": "both", "filling": 0.0, "share_on_the_near_atoms": 0.52, "largest_shares": {"Si60": 0.11, "Ge63": 0.07, "Si51": 0.06, "Si53": 0.04}}], "included_correction_for_periodic_images_eV": 0.09, "near_atoms_angstrom": {"Si60": [-0.71, 0.7, 0.62], "Si44": [-1.31, -1.11, -1.17], "Ge47": [1.09, 1.37, -1.17], "Ge63": [1.14, -1.13, 1.39], "Si51": [-2.46, 2.48, -0.07], "Ge67": [-2.4, 0.01, 2.54], "Si68": [-0.09, 2.5, 2.54], "Si34": [-0.09, -2.57, -2.66], "Si53": [2.66, -2.6, 0.06], "Ge39": [2.62, 0.09, -2.67], "Si49": [-2.66, -2.68, -0.01], "Si55": [2.7, 2.73, -0.01], "Ge35": [-2.66, 0.0, -2.81], "Si66": [0.05, -2.74, 2.79], "Si36": [-0.05, 2.73, -2.81], "Ge71": [2.8, -0.03, 2.79], "Si58": [-1.31, -4.05, 1.37], "Ge61": [1.33, 4.04, 1.42], "Ge79": [1.39, 1.45, 4.08], "Si74": [-1.26, 3.93, 4.11]}}, "change of HSE06's formation energy in a cell of twice the area, eV": 0.25}, {"charge": "−3", "formation_energy_eV": {"HSE06": 5.1, "HISS": 6.5, "r²SCAN": 4.33}, "in_HSE06": {"net_spin_moment_mu_B": 1, "atoms": [{"atom": "Si44", "bonds_angstrom": {"Si34": 2.365, "Si49": 2.393, "Ge35": 2.425}, "bond_angles_degrees": [97.4, 99.8, 100.4], "iao_charge": -0.15, "iao_charge_in_the_clean_stack": 0.05}, {"atom": "Si60", "bonds_angstrom": {"Si68": 2.352, "Si51": 2.397, "Ge67": 2.415}, "bond_angles_degrees": [102.7, 103.5, 104.3], "iao_charge": -0.05, "iao_charge_in_the_clean_stack": 0.05}, {"atom": "Ge63", "bonds_angstrom": {"Si66": 2.421, "Si53": 2.473, "Ge71": 2.485}, "bond_angles_degrees": [96.9, 99.0, 100.6], "iao_charge": -0.13, "iao_charge_in_the_clean_stack": -0.05}, {"atom": "Ge47", "bonds_angstrom": {"Si36": 2.458, "Si55": 2.487, "Ge39": 2.517}, "bond_angles_degrees": [93.8, 95.4, 98.2], "iao_charge": -0.19, "iao_charge_in_the_clean_stack": -0.04}], "distances_across_the_defect_angstrom": {"Si44–Ge47": 3.01, "Si60–Ge47": 3.17, "Si44–Ge63": 3.17, "Ge63–Ge47": 3.18, "Si60–Ge63": 3.24, "Si44–Si60": 3.47}, "largest_move_of_a_host_atom_angstrom": {"within 5 Å": 0.6, "beyond": 0.08}, "hirshfeld_spins": {"Si60": 0.23, "Ge63": 0.15, "Si53": 0.07, "Si51": 0.06}, "hyperfine_couplings_MHz": [{"atom": "Si60", "isotope": "Si-29", "isotropic": -370.0, "principal_values": [-424.7, -344.1, -341.3]}, {"atom": "Ge63", "isotope": "Ge-73", "isotropic": -171.5, "principal_values": [-183.7, -166.2, -164.7]}, {"atom": "Si53", "isotope": "Si-29", "isotropic": -40.8, "principal_values": [-62.5, -30.4, -29.5]}, {"atom": "Si51", "isotope": "Si-29", "isotropic": -28.4, "principal_values": [-42.8, -21.8, -20.6]}], "localised_orbitals": [{"eV": 0.58, "spin": "down", "filling": 1.0, "share_on_the_near_atoms": 0.59, "largest_shares": {"Ge47": 0.12, "Ge63": 0.11, "Si60": 0.07, "Si36": 0.06}}, {"eV": 0.62, "spin": "up", "filling": 1.0, "share_on_the_near_atoms": 0.59, "largest_shares": {"Si44": 0.16, "Ge47": 0.1, "Si55": 0.07, "Si49": 0.05}}, {"eV": 0.67, "spin": "down", "filling": 1.0, "share_on_the_near_atoms": 0.6, "largest_shares": {"Si44": 0.21, "Ge47": 0.08, "Si55": 0.07, "Si49": 0.05}}, {"eV": 0.9, "spin": "up", "filling": 1.0, "share_on_the_near_atoms": 0.59, "largest_shares": {"Si60": 0.14, "Ge63": 0.13, "Si53": 0.05, "Si44": 0.04}}, {"eV": 1.48, "spin": "down", "filling": 0.0, "share_on_the_near_atoms": 0.6, "largest_shares": {"Si60": 0.18, "Ge63": 0.12, "Si53": 0.07, "Si51": 0.05}}], "included_correction_for_periodic_images_eV": 0.25, "near_atoms_angstrom": {"Ge47": [0.99, 1.07, -1.12], "Ge63": [1.08, -1.13, 1.17], "Si44": [-1.02, -1.17, -1.21], "Si60": [-1.11, 1.26, 1.25], "Si49": [-2.54, -2.64, -0.09], "Si51": [-2.61, 2.65, 0.0], "Si55": [2.63, 2.63, -0.09], "Ge67": [-2.58, 0.01, 2.7], "Ge35": [-2.53, -0.06, -2.75], "Si53": [2.68, -2.62, 0.02], "Si36": [0.0, 2.62, -2.75], "Ge39": [2.66, 0.08, -2.72], "Si66": [0.07, -2.68, 2.73], "Ge71": [2.72, -0.06, 2.7], "Si34": [-0.07, -2.68, -2.76], "Si68": [-0.06, 2.75, 2.75], "Si58": [-1.31, -4.03, 1.36]}}, "change of HSE06's formation energy in a cell of twice the area, eV": 0.11}, {"charge": "−4", "formation_energy_eV": {"HSE06": 6.4, "HISS": 8.14, "r²SCAN": 5.38}, "in_HSE06": {"net_spin_moment_mu_B": 0, "atoms": [{"atom": "Si44", "bonds_angstrom": {"Si34": 2.369, "Si49": 2.39, "Ge35": 2.416}, "bond_angles_degrees": [98.4, 99.9, 101.2], "iao_charge": -0.12, "iao_charge_in_the_clean_stack": 0.05}, {"atom": "Si60", "bonds_angstrom": {"Si51": 2.354, "Si68": 2.359, "Ge67": 2.433}, "bond_angles_degrees": [98.9, 102.3, 104.0], "iao_charge": -0.13, "iao_charge_in_the_clean_stack": 0.05}, {"atom": "Ge63", "bonds_angstrom": {"Si53": 2.418, "Si66": 2.429, "Ge71": 2.478}, "bond_angles_degrees": [97.2, 98.2, 100.8], "iao_charge": -0.2, "iao_charge_in_the_clean_stack": -0.05}, {"atom": "Ge47", "bonds_angstrom": {"Si36": 2.521, "Si55": 2.539, "Ge39": 2.607}, "bond_angles_degrees": [87.8, 89.6, 93.2], "iao_charge": -0.12, "iao_charge_in_the_clean_stack": -0.04}], "distances_across_the_defect_angstrom": {"Si44–Ge47": 2.86, "Si60–Ge47": 2.89, "Ge63–Ge47": 2.96, "Si44–Ge63": 3.21, "Si60–Ge63": 3.36, "Si44–Si60": 3.41}, "largest_move_of_a_host_atom_angstrom": {"within 5 Å": 0.83, "beyond": 0.14}, "localised_orbitals": [{"eV": 0.83, "spin": "both", "filling": 1.0, "share_on_the_near_atoms": 0.58, "largest_shares": {"Si44": 0.15, "Ge63": 0.06, "Si60": 0.06, "Si55": 0.05}}, {"eV": 0.9, "spin": "both", "filling": 1.0, "share_on_the_near_atoms": 0.57, "largest_shares": {"Ge47": 0.14, "Si36": 0.07, "Ge63": 0.07, "Si44": 0.07}}, {"eV": 1.2, "spin": "both", "filling": 1.0, "share_on_the_near_atoms": 0.57, "largest_shares": {"Si60": 0.15, "Ge63": 0.1, "Ge39": 0.06, "Si53": 0.05}}], "included_correction_for_periodic_images_eV": 0.43, "near_atoms_angstrom": {"Ge47": [0.86, 0.96, -0.95], "Ge63": [1.16, -1.16, 1.1], "Si44": [-1.05, -1.16, -1.22], "Si60": [-1.11, 1.32, 1.13], "Si49": [-2.54, -2.64, -0.08], "Ge67": [-2.54, 0.05, 2.64], "Si55": [2.6, 2.59, -0.09], "Si36": [-0.02, 2.57, -2.68], "Ge39": [2.64, 0.11, -2.65], "Ge35": [-2.56, -0.05, -2.75], "Si66": [0.11, -2.66, 2.69], "Si51": [-2.66, 2.71, 0.02], "Si53": [2.73, -2.66, 0.04], "Si34": [-0.05, -2.67, -2.74], "Ge71": [2.73, -0.08, 2.69], "Si68": [-0.09, 2.74, 2.71], "Si58": [-1.29, -4.02, 1.36]}}, "change of HSE06's formation energy in a cell of twice the area, eV": 0.05}], "HSE06's levels beyond that range, without the electronic search, eV": {"+2/+1": -0.57}, "charges_tried_and_not_held": {"r²SCAN": {"+4": "a hole lay in the stack's own filled states, wholly or in part", "+3": "a hole lay in the stack's own filled states, wholly or in part"}}, "agreement_of_the_functionals": {"formation_energies_of_one_sign": "6 of 6"}, "run_times": ["r²SCAN relaxation in our DFT code, 45 runs (207 to 208 atoms): 57 to 1,359 s each on 16 vCPUs (AMD EPYC, AMD EPYC 9755, Intel Xeon, Intel Xeon 6975P-C, Intel Xeon Platinum 8259CL).", "search of the defect's forms with the learned potential PET-MAD, 2 runs (207 atoms): 254 to 382 s each on 16 vCPUs (AMD EPYC).", "r²SCAN single point with a search for lower states in our DFT code, 8 runs (207 to 208 atoms): 107 to 283 s each on 16 vCPUs (AMD EPYC, Intel Xeon 6975P-C).", "r²SCAN rough single points on the proposed forms in our DFT code, 6 runs (207 atoms): 43 to 259 s each on 16 vCPUs (AMD EPYC, Intel Xeon).", "relaxations with a learned potential, and not DFT, 14 runs (207 atoms): 5 to 12 s each on one shared H100.", "HSE06 relaxation in our DFT code, 10 runs (207 to 208 atoms): 281 to 751 s each on 16 vCPUs (AMD EPYC).", "HSE06 single point with a search for lower states in our DFT code (208 atoms): 31 s on one H200.", "HSE06 relaxation in our DFT code, 9 runs (207 to 415 atoms): 20 to 184 s each on one H100.", "HSE06 single point with a search for lower states in our DFT code, 15 runs (207 atoms): 33 to 90 s each on one H100.", "HISS single point with a search for lower states in our DFT code, 7 runs (207 to 208 atoms): 48 to 90 s each on one H100.", "TASK single point with a search for lower states in our DFT code, 6 runs (207 atoms): 11 to 15 s each on one H100.", "TASK single point with a search for lower states in our DFT code (208 atoms): 99 s on 16 vCPUs (AMD EPYC).", "HSE06 relaxation in our DFT code (416 atoms): 37 s on one H200."]}